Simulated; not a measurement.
{"formula": "BeAl6O10", "space_group": "P2_1/c", "property": "an error bar on a formation energy", "method": {"name": "BEEF-vdW's ensemble, starting from the crystal as relaxed in r²SCAN", "program": "VASP 6.6.1", "settings": {"compare": "elements"}, "run_in": "BEEF-vdW", "as_run": ["Energies in BEEF-vdW, by VASP. Each spread is one standard deviation over its ensemble of functionals, with the structures and densities held.", "The crystal was relaxed again in BEEF-vdW, and its volume grew by 3.5%."], "by_quantity": ["formation energy: BEEF-vdW, with its ensemble's spread"], "in_general": "The crystal, its elements and competing phases are relaxed in BEEF-vdW, which has an ensemble of variants (Wellendorff et al., 2012). All variants are GGAs with the same dispersion, so their spread misses shared errors. Of our 124 nonmagnetic compounds, 65% had a measured enthalpy within one spread. BEEF-vdW's formation enthalpies averaged 0.18 eV per atom too shallow for insulators, 0.12 for carbides, nitrides and borides, and about right for intermetallics. VASP gives the energies, their parts, forces and stresses, and ASE makes the ensemble's members from the parts. Our own scripts step the structures to their minima, take differences between phases, and work out the members' spread and shares."}, "notes": ["Energies in BEEF-vdW, by VASP. Each spread is one standard deviation over its ensemble of functionals, with the structures and densities held.", "It wasn't set against any competing phase."], "structure": {"cell": {"a": 8.923, "b": 13.818, "c": 9.552, "beta": 90.03}, "sites": [["Be", "4e", 0.156, 0.1443, 0.1255], ["Be", "4e", 0.344, 0.6453, 0.3723], ["Al", "4e", 0.0585, 0.1493, 0.459], ["Al", "4e", 0.1228, 0.6407, 0.5449], ["Al", "4e", 0.1291, 0.5412, 0.28], ["Al", "4e", 0.1299, 0.7484, 0.2942], ["Al", "4e", 0.1402, 0.5421, 0.8069], ["Al", "4e", 0.1454, 0.1557, 0.7903], ["Al", "4e", 0.3538, 0.6552, 0.039], ["Al", "4e", 0.3654, 0.0397, 0.0301], ["Al", "4e", 0.3657, 0.0426, 0.5582], ["Al", "4e", 0.3702, 0.2483, 0.0455], ["Al", "4e", 0.3768, 0.1405, 0.2949], ["Al", "4e", 0.4433, 0.6489, 0.7056], ["O", "4e", 0.0005, 0.0591, 0.852], ["O", "4e", 0.0046, 0.7433, 0.6311], ["O", "4e", 0.0078, 0.0497, 0.3624], ["O", "4e", 0.0087, 0.6555, 0.8689], ["O", "4e", 0.0193, 0.6465, 0.3765], ["O", "4e", 0.2415, 0.6489, 0.7108], ["O", "4e", 0.245, 0.0558, 0.7095], ["O", "4e", 0.2452, 0.15, 0.9706], ["O", "4e", 0.2444, 0.2378, 0.2057], ["O", "4e", 0.2486, 0.5558, 0.4472], ["O", "4e", 0.2488, 0.0536, 0.1996], ["O", "4e", 0.2533, 0.651, 0.2184], ["O", "4e", 0.255, 0.7384, 0.4544], ["O", "4e", 0.2586, 0.5521, 0.9607], ["O", "4e", 0.2601, 0.1499, 0.4609], ["O", "4e", 0.4805, 0.1485, 0.1283], ["O", "4e", 0.4921, 0.1534, 0.6201], ["O", "4e", 0.4935, 0.5497, 0.6083], ["O", "4e", 0.4955, 0.2432, 0.383], ["O", "4e", 0.4975, 0.5592, 0.1049]], "relaxed_in": "r²SCAN", "starting_structure": "a measured one from the Crystallography Open Database"}, "values": {"formation_energy_in_BEEF-vdW_in_eV_per_atom": -2.999, "spread_of_the_formation_energy_over_BEEF-vdW's_ensemble_in_eV_per_atom": 0.374}, "notes_on_the_results": {"notes": ["The crystal was relaxed again in BEEF-vdW, and its volume grew by 3.5%.", "Formation energy: −2.999 eV per atom, with a spread of 0.374, from hcp Be (space group P6_3/mmc), fcc Al (space group Fm-3m) and O₂ molecules."], "on_the_method": {"uncertainty_of_the_calculation": {"formation energy": "0.37 eV per atom"}}}, "run_times": {"this_calculation": ["VASP, BEEF-vdW single point, 2 runs (136 atoms): 8.7 min (4 k-points, light settings) and 42 min (24 k-points) on 32 vCPUs (AMD EPYC).", "The learned potential PET-OMat, finite-difference Hessian to precondition DFT's relaxation (136 atoms): 85 s on 4 vCPUs (AMD EPYC).", "VASP, BEEF-vdW relaxation (136 atoms, 4 k-points, 5 steps): 42 min on 32 vCPUs (AMD EPYC).", "VASP, BEEF-vdW single point with its error ensemble (136 atoms, 24 k-points): 28 min on 32 vCPUs (AMD EPYC).", "VASP, BEEF-vdW single point with its error ensemble, 3 runs: from 12 s (2 atoms, 7,935 k-points) to 4.4 min (2 atoms, 1 k-point, spin-polarised) on 16 vCPUs (AMD EPYC), summing to 4.9 min.", "Together these used 66 vCPU-hours."]}}